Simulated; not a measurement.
{"material": "amorphous SiO₂/largely crystalline HfO₂ with an oxide layer of 75% Mo and 25% La", "family": "dipole layers between amorphous silica and largely crystalline hafnia", "design": {"dopant": "Mo", "codopant": "La", "share": 25}, "added_cations_1e14_per_cm2": {"La": 1.81, "Mo": 5.44}, "method": "Learned potentials made this structure. NEP89 quenched the two films, and PET-MAD relaxed them, and then, with every mass set to 25 u, melted the middle of the stack at 5000 K, held it at 3200 K for 4.5 ps, cooled it to 1400 K in 9 ps and then to 100 K, and relaxed it. r²SCAN at 500 eV (PAW, Γ point, dipole correction) then relaxed it for up to 12 steps, towards 0.12 eV/Å. Atoms tagged 0 stayed where the potentials put them, and those tagged 2 moved as one body. The undoped stacks' and crystalline oxides' values were calculated beforehand in the DFT code, with the same PAW files. A threshold shift is the vacuum step of a blank, which is the same stack with a layer of HfO₂, less this stack's.", "check_against_measurements": "This method missed its check: for six elements, differences between mean shifts were 0.32 V off, where 0.25 was allowed and predicting no change gives 0.44. That supports a large change's direction, and not its size. The other quantities are unchecked. No measured shift was compared for Mo.", "limits": "There is no silicon channel, gate metal or fixed charge, and the layer was put at the interface by hand. The potentials have no explicit long-range electrostatics. PET-MAD's energies favour large dipoles more than r²SCAN's do, so it probably exaggerates differences between layers. The slab's free faces can set its gap. The melt's height is fixed by an assumed volume for each oxide, which the added thickness mostly repeats.", "note": "This is one small glass. Its step scatters from glass to glass by 0.6 to 1.2 V, depending on the layer, so only the mean of many is a prediction. A state's shares are as the DFT code divides it among the atoms, and another division would give other shares.", "zero_of_the_shifts": "The blank only adds HfO₂ to HfO₂, which should shift nothing, yet its vacuum step lies 0.26 ± 0.05 V from that of the stack with no layer, for an unknown cause. So the zero of these shifts is unsure by about that much, and those from the blank were mostly more negative than the measured ones.", "threshold_shift_of_all_cells_V": {"mean": -0.326, "standard_error": 0.084, "cells": 125, "mean_from_the_stack_with_no_layer": -0.053}, "r2SCAN": {"vacuum_step_hafnia_less_silica_eV": -1.316, "slab_gap_eV": 2.046, "highest_filled_state_shares": {"O": 0.95, "Si": 0.05, "Hf": 0.0, "Mo": 0.0, "La": 0.0}, "lowest_empty_state_shares": {"O": 0.41, "Si": 0.0, "Hf": 0.03, "Mo": 0.54, "La": 0.02}, "threshold_shift_V": -0.292, "largest_force_left_eV_per_angstrom": 0.594, "dopants": {"La": {"effective_coordination_number": 6.07, "oxygen_bond_angstrom": 2.452, "share_of_its_oxygens_on_Si": 0.25, "share_of_its_oxygens_on_Hf": 0.25}, "Mo": {"effective_coordination_number": 3.85, "oxygen_bond_angstrom": 1.77, "share_of_its_oxygens_on_Si": 0.21, "share_of_its_oxygens_on_Hf": 0.38}}, "Si_O_Si_bridges": 45, "oxygens_on_one_Si": 7, "O_O_bonds": 0}, "structure_from_the_learned_potentials": {"cell_angstrom": [10.5, 10.5, 31.0], "elements": "O O O Si O Si O Si O O O Si Si O Si O Si O O Si O O O Si Si O O O Si Si O Si O Si O Si O Si O Si O O Si O Si O O O O Si O O O O O O O O O O Si O Si O Si O O O O O Si O Hf Hf O Hf O O O O O O Hf O Hf Hf O Hf O Hf O O O O O Hf Hf Hf O O Hf O Hf O O O O Hf Hf O O O Hf O O O Hf O O Hf O O O Hf O O O O O O Hf O Hf O O O Hf O O Hf O O Hf O O O O O O O Mo O O Mo O O O O O Mo O Mo Mo La Mo La O O O O O O O", "tags": "11101001101000111110100100000011100101010110010010110101001111001000111022211212212212111122111211121212112121212212112221222121211121221212122111111111111111111111111111111", "positions_angstrom": [[2.529, 5.863, 10.196], [3.63, 1.568, 11.958], [4.645, 0.365, 10.054], [3.048, 6.274, 8.72], [5.714, 5.961, 10.16], [3.704, 4.766, 6.255], [3.866, 1.414, 7.766], [8.667, 0.677, 13.986], [3.035, 9.437, 12.63], [5.513, 8.206, 5.64], [6.466, 5.203, 12.477], [8.765, 9.824, 6.573], [5.03, 0.634, 8.582], [2.208, 0.648, 5.817], [3.357, 8.027, 13.308], [9.41, 0.988, 12.564], [5.646, 7.286, 9.228], [5.266, 9.771, 12.005], [8.633, 1.664, 10.064], [8.962, 6.721, 6.764], [7.13, 6.6, 14.535], [8.94, 5.704, 8.044], [10.147, 10.12, 5.729], [2.349, 5.545, 11.755], [7.987, 1.631, 8.56], [7.657, 6.452, 5.794], [0.04, 3.918, 9.201], [5.44, 9.821, 7.691], [5.764, 9.775, 6.084], [8.961, 4.293, 8.841], [7.083, 7.796, 12.196], [6.565, 9.108, 11.376], [1.033, 1.526, 8.866], [3.611, 1.467, 6.165], [2.461, 5.691, 5.652], [6.332, 6.754, 13.136], [8.666, 0.412, 7.763], [9.127, 0.443, 11.01], [1.766, 6.825, 7.899], [1.162, 10.462, 9.348], [6.324, 6.992, 7.838], [7.873, 4.433, 10.133], [3.783, 3.024, 11.253], [6.371, 1.542, 8.633], [6.106, 6.777, 6.232], [9.738, 7.359, 14.451], [8.414, 3.063, 7.911], [5.112, 5.533, 5.829], [2.385, 10.172, 10.346], [1.471, 6.856, 6.29], [6.331, 8.546, 9.885], [10.322, 10.161, 10.268], [4.819, 0.511, 5.489], [3.277, 4.283, 12.217], [8.879, 8.308, 7.169], [5.348, 3.44, 10.87], [3.632, 4.993, 7.876], [3.628, 3.132, 5.843], [2.45, 6.864, 12.636], [0.602, 2.433, 11.273], [3.755, 10.446, 11.407], [7.858, 10.028, 11.269], [1.202, 9.896, 6.235], [1.726, 8.403, 5.756], [6.411, 4.693, 10.862], [1.096, 9.805, 7.84], [4.09, 7.516, 8.919], [7.354, 10.024, 5.756], [4.818, 7.278, 13.373], [2.709, 3.168, 9.994], [1.133, 2.833, 9.752], [10.402, 6.494, 6.022], [4.138, 9.382, 25.077], [9.395, 9.378, 25.089], [5.285, 0.63, 25.511], [3.121, 9.223, 21.386], [7.676, 0.025, 19.739], [0.359, 2.378, 23.693], [4.167, 2.577, 19.653], [5.61, 5.881, 23.692], [5.281, 4.132, 25.506], [4.712, 10.107, 20.758], [4.134, 5.879, 25.077], [8.141, 2.378, 23.506], [8.084, 2.102, 21.288], [1.476, 0.63, 23.975], [7.624, 5.161, 17.102], [3.065, 5.974, 21.415], [10.001, 5.165, 15.627], [0.722, 7.603, 19.611], [0.362, 9.379, 23.694], [8.136, 5.881, 23.506], [5.271, 0.009, 14.806], [1.41, 2.449, 19.849], [9.009, 2.968, 16.414], [1.471, 7.628, 23.971], [8.125, 5.827, 21.42], [2.944, 2.533, 21.252], [10.148, 0.875, 18.054], [2.845, 0.634, 25.45], [8.178, 9.407, 18.209], [0.038, 7.624, 25.504], [5.735, 3.978, 20.077], [5.28, 7.63, 25.508], [6.864, 4.153, 21.876], [9.475, 9.079, 16.427], [8.099, 0.63, 25.468], [6.537, 9.427, 20.947], [4.135, 2.379, 25.079], [6.811, 0.697, 21.978], [2.884, 5.876, 23.488], [9.922, 6.282, 20.569], [1.472, 4.128, 23.972], [2.89, 9.39, 23.49], [7.253, 0.244, 16.899], [5.616, 9.382, 23.698], [0.581, 0.484, 19.973], [9.274, 3.904, 21.243], [2.841, 4.131, 25.446], [9.393, 2.375, 25.089], [0.356, 5.876, 23.689], [7.11, 7.601, 21.839], [8.095, 7.63, 25.463], [6.726, 4.13, 23.988], [0.038, 4.126, 25.507], [5.57, 2.903, 15.83], [2.888, 2.377, 23.489], [9.754, 1.034, 21.191], [2.842, 7.632, 25.44], [2.04, 0.652, 21.663], [0.396, 4.339, 20.266], [6.73, 8.267, 19.144], [9.39, 5.876, 25.088], [1.888, 5.773, 19.737], [8.095, 4.129, 25.462], [8.145, 9.387, 23.507], [6.323, 6.564, 18.086], [0.042, 0.627, 25.51], [1.628, 7.592, 21.736], [6.73, 0.631, 23.992], [4.5, 0.977, 17.198], [5.615, 2.38, 23.699], [6.725, 7.631, 23.989], [1.679, 4.112, 21.841], [8.848, 3.802, 12.904], [7.519, 1.697, 14.415], [0.782, 5.067, 12.038], [2.783, 5.467, 16.35], [4.189, 4.302, 21.443], [7.038, 5.651, 19.749], [10.305, 1.793, 16.53], [0.722, 3.03, 14.111], [7.466, 7.777, 16.816], [2.986, 7.173, 16.522], [7.096, 2.668, 19.68], [10.338, 4.018, 18.32], [2.872, 8.062, 14.914], [1.818, 7.75, 17.689], [1.429, 2.387, 16.576], [5.831, 1.014, 16.036], [8.114, 9.639, 14.121], [0.041, 3.511, 12.648], [9.455, 5.175, 17.24], [3.668, 3.195, 17.445], [8.518, 8.206, 15.231], [7.332, 4.053, 14.771], [9.953, 6.693, 17.963], [9.901, 9.106, 19.357], [9.961, 0.759, 15.065], [5.04, 4.923, 18.355], [4.602, 7.41, 17.201], [4.206, 7.5, 21.092], [1.87, 9.349, 19.814]]}, "structure_after_r2SCAN": {"cell_angstrom": [10.5, 10.5, 31.0], "elements": "O O O Si O Si O Si O O O Si Si O Si O Si O O Si O O O Si Si O O O Si Si O Si O Si O Si O Si O Si O O Si O Si O O O O Si O O O O O O O O O O Si O Si O Si O O O O O Si O Hf Hf O Hf O O O O O O Hf O Hf Hf O Hf O Hf O O O O O Hf Hf Hf O O Hf O Hf O O O O Hf Hf O O O Hf O O O Hf O O Hf O O O Hf O O O O O O Hf O Hf O O O Hf O O Hf O O Hf O O O O O O O Mo O O Mo O O O O O Mo O Mo Mo La Mo La O O O O O O O", "tags": "11101001101000111110100100000011100101010110010010110101001111001000111022211212212212111122111211121212112121212212112221222121211121221212122111111111111111111111111111111", "positions_angstrom": [[2.536, 5.885, 10.209], [3.624, 1.576, 11.929], [4.656, 0.302, 10.04], [3.048, 6.274, 8.72], [5.695, 5.9, 10.102], [3.704, 4.766, 6.255], [3.866, 1.414, 7.766], [8.843, 0.633, 14.004], [3.043, 9.386, 12.563], [5.513, 8.206, 5.64], [6.526, 5.165, 12.397], [8.765, 9.824, 6.573], [5.03, 0.634, 8.582], [2.208, 0.648, 5.817], [3.302, 7.949, 13.214], [9.479, 1.018, 12.544], [5.644, 7.266, 9.236], [5.3, 9.842, 12.049], [8.609, 1.644, 10.075], [8.962, 6.721, 6.764], [6.684, 6.454, 14.608], [8.94, 5.704, 8.044], [10.147, 10.12, 5.729], [2.294, 5.534, 11.754], [7.987, 1.631, 8.56], [7.657, 6.452, 5.794], [0.04, 3.918, 9.201], [5.44, 9.821, 7.691], [5.764, 9.775, 6.084], [8.961, 4.293, 8.841], [7.074, 7.812, 12.361], [6.576, 9.093, 11.461], [1.038, 1.536, 8.806], [3.611, 1.467, 6.165], [2.461, 5.691, 5.652], [6.215, 6.671, 13.09], [8.666, 0.412, 7.763], [9.134, 0.426, 11.006], [1.766, 6.825, 7.899], [1.166, 10.483, 9.331], [6.324, 6.992, 7.838], [7.88, 4.405, 10.118], [3.773, 3.037, 11.233], [6.371, 1.542, 8.633], [6.106, 6.777, 6.232], [9.343, 6.794, 14.461], [8.414, 3.063, 7.911], [5.112, 5.533, 5.829], [2.381, 10.219, 10.334], [1.471, 6.856, 6.29], [6.327, 8.474, 9.989], [10.325, 10.166, 10.241], [4.819, 0.511, 5.489], [3.274, 4.298, 12.201], [8.879, 8.308, 7.169], [5.335, 3.41, 10.829], [3.632, 4.993, 7.876], [3.628, 3.132, 5.843], [2.232, 6.839, 12.685], [0.631, 2.348, 11.207], [3.764, 10.45, 11.399], [7.898, 9.979, 11.304], [1.202, 9.896, 6.235], [1.726, 8.403, 5.756], [6.408, 4.652, 10.811], [1.096, 9.805, 7.84], [4.09, 7.516, 8.919], [7.354, 10.024, 5.756], [4.677, 7.128, 12.934], [2.708, 3.187, 9.969], [1.142, 2.829, 9.712], [10.402, 6.494, 6.022], [4.484, 9.303, 25.001], [9.741, 9.298, 25.013], [5.631, 0.55, 25.435], [3.454, 9.161, 21.301], [8.005, -0.055, 19.652], [0.705, 2.298, 23.616], [4.53, 2.494, 19.593], [5.956, 5.802, 23.616], [5.627, 4.053, 25.43], [5.055, 10.032, 20.683], [4.48, 5.8, 25.0], [8.487, 2.298, 23.43], [8.437, 2.04, 21.211], [1.822, 0.55, 23.898], [8.014, 5.3, 16.834], [3.397, 5.91, 21.342], [10.967, 5.319, 15.892], [1.043, 7.55, 19.566], [0.708, 9.3, 23.618], [8.482, 5.802, 23.429], [5.614, -0.234, 14.891], [1.777, 2.42, 19.736], [9.38, 3.153, 16.226], [1.817, 7.549, 23.894], [8.452, 5.75, 21.345], [3.278, 2.468, 21.164], [10.423, 0.971, 17.954], [3.191, 0.555, 25.374], [8.517, 9.357, 18.154], [0.384, 7.544, 25.428], [6.094, 3.9, 19.982], [5.627, 7.55, 25.431], [7.19, 4.075, 21.79], [9.785, 8.832, 16.236], [8.445, 0.55, 25.391], [6.874, 9.339, 20.876], [4.482, 2.3, 25.003], [7.173, 0.615, 21.891], [3.23, 5.797, 23.411], [10.265, 6.229, 20.578], [1.818, 4.048, 23.896], [3.236, 9.311, 23.413], [7.64, 0.227, 16.86], [5.962, 9.303, 23.621], [0.928, 0.437, 19.84], [9.61, 3.842, 21.214], [3.187, 4.051, 25.369], [9.739, 2.296, 25.013], [0.702, 5.797, 23.613], [7.44, 7.513, 21.765], [8.442, 7.551, 25.386], [7.072, 4.051, 23.912], [0.384, 4.047, 25.43], [5.743, 2.795, 15.766], [3.234, 2.298, 23.412], [10.112, 0.983, 21.062], [3.188, 7.552, 25.363], [2.376, 0.587, 21.561], [0.715, 4.284, 20.223], [7.15, 8.151, 19.09], [9.736, 5.796, 25.012], [2.192, 5.715, 19.679], [8.441, 4.049, 25.386], [8.491, 9.308, 23.43], [6.656, 6.471, 17.983], [0.388, 0.547, 25.433], [1.975, 7.536, 21.667], [7.076, 0.551, 23.915], [4.881, 0.876, 17.206], [5.961, 2.3, 23.622], [7.072, 7.551, 23.913], [2.019, 4.04, 21.772], [8.879, 3.723, 12.907], [7.681, 1.614, 14.49], [0.745, 4.957, 11.963], [3.34, 5.36, 16.246], [4.526, 4.248, 21.334], [7.397, 5.562, 19.636], [10.577, 1.869, 16.417], [0.799, 2.949, 14.046], [7.518, 7.911, 16.682], [3.322, 7.072, 16.482], [7.462, 2.598, 19.595], [10.537, 3.998, 18.328], [3.127, 7.977, 14.879], [2.066, 7.528, 17.619], [1.733, 2.357, 16.45], [6.175, 0.906, 16.0], [8.394, 9.567, 14.023], [0.052, 3.392, 12.598], [9.87, 5.216, 17.165], [3.97, 3.071, 17.39], [8.576, 8.125, 15.19], [7.371, 4.094, 14.735], [10.082, 6.707, 18.074], [10.286, 9.132, 19.232], [10.147, 0.726, 15.055], [5.418, 4.821, 18.227], [4.879, 7.392, 17.245], [4.544, 7.427, 21.02], [2.225, 9.275, 19.713]]}, "run_times": ["melt and quench of 2 cells with the learned potential PET-MAD, 64 runs (173 atoms): 2,351 to 5,609 s each on 4 vCPUs (AMD EPYC, Intel Xeon).", "r²SCAN relaxation, 127 runs (173 atoms): 161 to 933 s each on 16 vCPUs (AMD EPYC, Intel Xeon).", "HSE06 single point, 4 runs (173 atoms): 524 to 1,061 s each on 16 vCPUs (AMD EPYC, Intel Xeon)."]}